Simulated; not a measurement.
{"formula": "K3AlAs2", "space_group": "P-1", "property": "point defect", "of": {"defect": "Si on Al's site", "site": ["Al", "2i", 0.1683, 0.1109, 0.5098]}, "method": {"name": "HSE06 supercell at one k-point, with the atoms held where r²SCAN+rVV10 left them after a search in PBEsol, and corrected for its size", "program": "VASP 6.6.1, with our DFT code for the band gap and the permittivities, and pydefect 0.10.1 for the correction"}, "notes": ["Charges from +1 to −1 were calculated, in a supercell of 96 atoms whose images lie 12.6 Å apart. There, at one mean-value k-point, away from Γ, VASP relaxed 13 defect structures with PBEsol, and then, with r²SCAN+rVV10, the best at each charge that the defect held. A relaxation stops, often at its first step in the second functional, once it is predicted to gain under 4 meV more in the first or 8 meV in the second, and that gain is counted. One that runs out of steps may have up to 50 meV left. The size correction (after Kumagai and Oba) uses a static permittivity of 9.0 to 13.5 by axis. Of three sites it is on the one that is lowest at a charge of +1, by 0.03 and 0.50 eV in PBEsol. Its other charges were started only there, and on another site its levels may differ. Of the four sites that Al has, only three were calculated.", "Only the nearest neighbours are listed, so longer bonds may be left out.", "A shallow level's depth isn't the hybrid's own, since the model takes its mass and permittivity from the study in r²SCAN."], "caution": "Some of these results are doubtful; see the notes after them.", "values": {"host_band_gap_eV": 1.16, "stable_charges": [1, 0], "transition_levels": [{"charges": "+1/0", "above_valence_band_eV": 1.12, "below_conduction_band_eV": 0.03, "kind": "shallow donor"}]}, "structure": {"cell": {"a": 8.983, "b": 12.05, "c": 15.443, "alpha": 96.96, "beta": 106.77, "gamma": 108}, "sites": [["K", "2i", 0.0122, 0.2611, 0.317], ["K", "2i", 0.0182, 0.101, 0.6941], ["K", "2i", 0.0698, 0.3923, 0.5897], ["K", "2i", 0.1531, 0.5812, 0.9757], ["K", "2i", 0.1701, 0.0747, 0.1562], ["K", "2i", 0.2157, 0.5809, 0.257], ["K", "2i", 0.3061, 0.8743, 0.9796], ["K", "2i", 0.3323, 0.7443, 0.6179], ["K", "2i", 0.3847, 0.3994, 0.8519], ["K", "2i", 0.3994, 0.8793, 0.4155], ["K", "2i", 0.4198, 0.0698, 0.7543], ["K", "2i", 0.4643, 0.4178, 0.3086], ["Al", "2i", 0.0867, 0.2318, 0.9468], ["Al", "2i", 0.1683, 0.1109, 0.5098], ["Al", "2i", 0.4173, 0.3559, 0.5088], ["Al", "2i", 0.4287, 0.2815, 0.0771], ["As", "2i", 0.1337, 0.9061, 0.54], ["As", "2i", 0.172, 0.7942, 0.1586], ["As", "2i", 0.2269, 0.373, 0.0948], ["As", "2i", 0.2775, 0.1284, 0.9315], ["As", "2i", 0.2852, 0.5112, 0.4614], ["As", "2i", 0.3023, 0.6635, 0.8147], ["As", "2i", 0.3071, 0.1582, 0.3916], ["As", "2i", 0.3661, 0.2797, 0.646]], "relaxed_in": "r²SCAN+rVV10", "starting_structure": "a measured one from the Crystallography Open Database"}, "ground_state": {"method": "r²SCAN+rVV10", "program": "our DFT code", "energy_above_hull_meV_per_atom": 0, "magnetic_order": "none"}, "notes_on_the_results": {"notes": ["VASP then ran HSE06 on three of the defect's structures and on the perfect cell, with the atoms held. Those are the states that were stable in r²SCAN or might become so, and the hybrid hasn't tested any other charge. The valence-band top is the perfect cell's highest level, moved by r²SCAN's step from its k-point to the true top, and the gap of 1.2 eV is HSE06's by our DFT code.", "As the Fermi level rises through the gap, the defect's charge goes from +1 to 0. (+1/0) is shallow: no deeper state of its electron was found, and a hydrogen-like model with a calculated band mass of 0.26 free-electron masses binds it by roughly 0.031 eV. No negative state was found to be stable in the gap (though the crossing (+1/−1) lies only 0.08 eV inside the conduction band).", "Counting from the valence-band top, the study from r²SCAN+rVV10's energies, in the same gap, has (+1/0) shallow, about 0.031 eV from the conduction-band bottom by a hydrogen-like model.", "At a charge of +1, it has 4 As at 2.40 Å, where Al had 4 As at 2.52 Å.", "In HSE06 some of the charge is in a band at a charge of 0, so that state is left out.", "At a charge of −1 the extra electrons spread widely from each of the search's usual starting structures that settled in PBEsol, whose conduction band lies too low. So four distorted starting structures were relaxed again at a k-point where that band lies 0.38 eV higher. None gave a settled structure with those electrons localised in the gap. A DX centre isn't ruled out.", "These further numbers aren't settled. A state at a charge of 0 isn't counted, since some of the charge is in a band. If it is counted, then by HSE06's own states, at +1, 0 and −1, (+1/0) lies 0.08 eV inside the conduction band. The energy of so spread an electron depends on the cell. At its one k-point, the perfect crystal's lowest empty level lies 0.36 eV above the conduction-band bottom, and the electron gains up to 0.04 eV by exchange with itself.", "Another form of this crystal is 3 meV per atom lower, so this one may be unstable to a distortion that this supercell can't hold.", "The remaining notes are on the crystal's structure and ground state.", "At its size, the gap in r²SCAN+rVV10 is typically 20 to 40% too narrow, by our tests, and can be under half the real one."], "on_the_method": {"known_error": "Twenty donors' levels were 0.13 eV from measured ones on average, but the eight deeper than 0.1 eV were 0.3 off and the worst 1.2."}}, "run_times": {"this_property": ["Our DFT code, r²SCAN single point, 2 runs (48 atoms): 19 s (8 k-points) and 29 s (30 k-points) on 16 vCPUs.", "Our DFT code, r²SCAN single point with band energies, 3 runs (48 atoms, 18 k-points): from 20 s (bands at 7 k-points) to 2.4 min (bands at 94 k-points) on 16 vCPUs, summing to 3.6 min.", "Our DFT code, HSE06 single point (48 atoms, 4 k-points): 14 min on 32 vCPUs (Intel Xeon).", "Our DFT code, r²SCAN DFPT Γ-point phonons, permittivity and Born charges with their ground state (48 atoms, 18 k-points, further k-points of its own for the field's response): 93 min on 16 vCPUs (Intel Xeon).", "pydefect, finite-size charge corrections, 14 runs: 2 to 3 s each on 4 vCPUs (AMD EPYC), summing to 32 s.", "Its runs, timed or not, include those on the perfect crystal, and the semilocal search for the defect's structures."]}}